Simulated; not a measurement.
{"series": "an impurity on one Si site of amorphous SiO₂ (at atom Si206) in a stack of SiO₂ on the polar faces of 4H-SiC, by its element", "what_changes": "its element", "about": "These values are gathered from the members' own records, and the series may have further members that aren't given here. A pair of members is compared in the methods that have both. The methods disagree on it if two put it in opposite orders, each by more than any stated margin, and it's otherwise too close to tell if one is within that margin. Signs are counted likewise. A percentage is null where the mean size is within the margin. Agreement between methods doesn't show that they're right.", "quantities": [{"quantity": "the level +1/0, in eV over the valence edge of 4H-SiC", "methods_and_checks": ["Plane-wave PAW DFT, with waves that fade out about a cutoff of 510 eV and end at 561, the one k-point (¼, ¼, ¼) and 0.01 eV of Gaussian smearing. The meta-GGA r²SCAN and the screened hybrid HSE06 each relaxed all the atoms, at a fixed lattice. Each cell is a periodic stack of 200 to 350 atoms or so, and a charge's images are corrected for in a model of layered dielectrics. Each charge has the lowest form that a search found near that site with the charge kept at the defect. Where a level lies outside the stack's gap, one of its charges is only metastable, and may lie several eV over a form that gives its carrier to the bands. A layer's band edges are calculated apart, in the same functional on a k-mesh, and lined up by the potential at its inner atoms. They are the bulk material's, and lack a thin layer's confinement, though a monolayer's are those of the lone sheet. A crystal's have r²SCAN's shift from spin–orbit coupling, which nothing else has, and a glass's lie in the tails of its bands. Against 10 measured levels of dangling bonds at Si and SiC under SiO₂, HSE06 was 0.58 eV off on average (28% of the gap). That failed our check, as it did no better between like cases than predicting no change. On Si its +1/0 levels were on average 0.31 eV too low (28%), and its 0/−1 levels 0.13 eV too high (12%). On SiC those of a C adatom over a second-layer C, which may not be the measured centre, were 2.01 eV too high (62%). On the hollow site, which was tried afterwards, its +1/0 level was 0.43 eV too low (13%), and its 0/−1 level 0.92 eV too high (28%). Against 46 measured levels of main-group defects in bulk crystals, placed in the middle of such stacks' channels, HSE06 gave a value for 43, and was 0.13 eV off on average (7% of the gap). That missed our marks, but beat predicting no change between like cases. Against 24 measured levels of transition metals placed likewise, HSE06 was 0.18 eV off on average (13% of the gap). That passed our check. Against 9 measured levels in insulators, which are less surely assigned, HSE06 gave a value for 7, and was 0.54 eV off on average (8% of the insulator's calculated gap), mostly too low. That missed our marks, but beat predicting no change between like cases. Against 36 measured valence offsets at insulators, HSE06 was 0.73 eV off on average (36% of their size), mostly too low. That missed our marks, but beat predicting no change between like cases. HSE06's isotropic hyperfine couplings were a median of 22% from 9 measured ones. That missed our marks, but beat predicting no change between like cases."], "members": [{"member": "Al in place of Si, 1.3 Å into the amorphous SiO₂ from interface 2, the C face, (000-1), of 4H-SiC under SiO₂ (at Si206, which was bonded to three O and one C)", "note": "In charge +1 the atoms ended in different forms in HSE06 and r²SCAN, so part of their difference is one of structure.", "HSE06": 0.11, "HISS": 0.37, "TASK": -0.69, "r²SCAN": -0.46}, {"member": "As in place of Si, 2.5 Å into the amorphous SiO₂ from interface 2, the C face, (000-1), of 4H-SiC under SiO₂ (at Si206, which was bonded to three O and one C)", "HSE06": 1.78, "HISS": 2.03, "TASK": 1.22, "r²SCAN": 1.09}, {"member": "B in place of Si, 1.5 Å into the amorphous SiO₂ from interface 2, the C face, (000-1), of 4H-SiC under SiO₂ (at Si206, which was bonded to three O and one C)", "note": "In charge +1 the atoms ended in different forms in HSE06 and r²SCAN, so part of their difference is one of structure.", "HSE06": 0.27, "HISS": 0.44, "TASK": -0.53, "r²SCAN": -0.16}, {"member": "Ga in place of Si, 2.4 Å into the amorphous SiO₂ from interface 2, the C face, (000-1), of 4H-SiC under SiO₂ (at Si206, which was bonded to three O and one C)", "note": "In HSE06 these two charges are never the lowest together. A cell of twice the area moves HSE06's energy of charge +1 by +0.18 eV, so the values aren't converged to better than that.", "HSE06": 1.44, "HISS": 1.72, "TASK": 0.89, "r²SCAN": 0.88}, {"member": "Hf in place of Si, 2.5 Å into the amorphous SiO₂ from interface 2, the C face, (000-1), of 4H-SiC under SiO₂ (at Si206, which was bonded to three O and one C)", "note": "In HSE06 these two charges are never the lowest together. In HSE06 these atoms have left their sites in the clean stack, by up to 1.9 Å: in charge +2, +1, 0, −1 and −2, Si210 and O252. The energies and levels of such a charge include that rearrangement. In HSE06's charge +2, +1, 0, −1 and −2 the defect's rebonding has left C6 short of a bond, about 6 Å away and 1.0 Å into the 4H-SiC from interface 2, the C face, (000-1), of 4H-SiC under SiO₂. In charge +1 an unpaired electron is centred there. A carrier on such an atom counts as staying at the defect, but the place given and the model of the images don't follow it there. ", "HSE06": 1.68, "HISS": 2.09, "TASK": 1.31, "r²SCAN": 1.33}, {"member": "P in place of Si, 2.3 Å into the amorphous SiO₂ from interface 2, the C face, (000-1), of 4H-SiC under SiO₂ (at Si206, which was bonded to three O and one C)", "note": "In HSE06 these two charges are never the lowest together.", "HSE06": 4.17, "HISS": 4.5, "TASK": 3.88, "r²SCAN": 3.53}, {"member": "Sb in place of Si, 2.7 Å into the amorphous SiO₂ from interface 2, the C face, (000-1), of 4H-SiC under SiO₂ (at Si206, which was bonded to three O and one C)", "note": "In HSE06 these atoms have left their sites in the clean stack, by up to 1.7 Å: in charge +1, 0 and −1, Sb283. The energies and levels of such a charge include that rearrangement.", "HSE06": 0.71, "HISS": 0.85, "TASK": -0.12, "r²SCAN": 0.1}, {"member": "W in place of Si, 1.3 Å into the amorphous SiO₂ from interface 2, the C face, (000-1), of 4H-SiC under SiO₂ (at Si206, which was bonded to three O and one C)", "note": "In HSE06 these atoms have left their sites in the clean stack, by up to 1.8 Å: in charge −1 and −2, O251. The energies and levels of such a charge include that rearrangement.", "HSE06": 1.82, "HISS": 1.97, "TASK": 1.55, "r²SCAN": 1.5}], "agreement": {"margin": 0.05, "HISS against HSE06": {"on_each_member's_sign": {"agree": 8, "disagree": 0}, "on_each_pair's_order": {"agree": 25, "disagree": 2, "too_close_to_tell": 1}, "mean_difference": 0.249, "mean_absolute_difference_as_percent_of_the_mean_size": 16.6, "mean_absolute_difference_in_changes_between_members_as_percent_of_their_mean_size": 7.9}, "TASK against HSE06": {"on_each_member's_sign": {"agree": 5, "disagree": 3}, "on_each_pair's_order": {"agree": 26, "disagree": 1, "too_close_to_tell": 1}, "mean_difference": -0.559, "mean_absolute_difference_as_percent_of_the_mean_size": 37.3, "mean_absolute_difference_in_changes_between_members_as_percent_of_their_mean_size": 19.6}, "r²SCAN against HSE06": {"on_each_member's_sign": {"agree": 6, "disagree": 2}, "on_each_pair's_order": {"agree": 26, "disagree": 1, "too_close_to_tell": 1}, "mean_difference": -0.521, "mean_absolute_difference_as_percent_of_the_mean_size": 34.8, "mean_absolute_difference_in_changes_between_members_as_percent_of_their_mean_size": 11.6}}}, {"quantity": "the level 0/−1, in eV over the valence edge of 4H-SiC", "methods_and_checks": ["Plane-wave PAW DFT, with waves that fade out about a cutoff of 510 eV and end at 561, the one k-point (¼, ¼, ¼) and 0.01 eV of Gaussian smearing. The meta-GGA r²SCAN and the screened hybrid HSE06 each relaxed all the atoms, at a fixed lattice. Each cell is a periodic stack of 200 to 350 atoms or so, and a charge's images are corrected for in a model of layered dielectrics. Each charge has the lowest form that a search found near that site with the charge kept at the defect. Where a level lies outside the stack's gap, one of its charges is only metastable, and may lie several eV over a form that gives its carrier to the bands. A layer's band edges are calculated apart, in the same functional on a k-mesh, and lined up by the potential at its inner atoms. They are the bulk material's, and lack a thin layer's confinement, though a monolayer's are those of the lone sheet. A crystal's have r²SCAN's shift from spin–orbit coupling, which nothing else has, and a glass's lie in the tails of its bands. Against 10 measured levels of dangling bonds at Si and SiC under SiO₂, HSE06 was 0.58 eV off on average (28% of the gap). That failed our check, as it did no better between like cases than predicting no change. On Si its +1/0 levels were on average 0.31 eV too low (28%), and its 0/−1 levels 0.13 eV too high (12%). On SiC those of a C adatom over a second-layer C, which may not be the measured centre, were 2.01 eV too high (62%). On the hollow site, which was tried afterwards, its +1/0 level was 0.43 eV too low (13%), and its 0/−1 level 0.92 eV too high (28%). Against 46 measured levels of main-group defects in bulk crystals, placed in the middle of such stacks' channels, HSE06 gave a value for 43, and was 0.13 eV off on average (7% of the gap). That missed our marks, but beat predicting no change between like cases. Against 24 measured levels of transition metals placed likewise, HSE06 was 0.18 eV off on average (13% of the gap). That passed our check. Against 9 measured levels in insulators, which are less surely assigned, HSE06 gave a value for 7, and was 0.54 eV off on average (8% of the insulator's calculated gap), mostly too low. That missed our marks, but beat predicting no change between like cases. Against 36 measured valence offsets at insulators, HSE06 was 0.73 eV off on average (36% of their size), mostly too low. That missed our marks, but beat predicting no change between like cases. HSE06's isotropic hyperfine couplings were a median of 22% from 9 measured ones. That missed our marks, but beat predicting no change between like cases."], "members": [{"member": "Al in place of Si, 1.3 Å into the amorphous SiO₂ from interface 2, the C face, (000-1), of 4H-SiC under SiO₂ (at Si206, which was bonded to three O and one C)", "note": "In charge +1 the atoms ended in different forms in HSE06 and r²SCAN, so part of their difference is one of structure.", "HSE06": 0.36, "HISS": 0.67, "TASK": 0.01, "r²SCAN": 0.07}, {"member": "As in place of Si, 2.5 Å into the amorphous SiO₂ from interface 2, the C face, (000-1), of 4H-SiC under SiO₂ (at Si206, which was bonded to three O and one C)", "HSE06": 2.25, "HISS": 2.68, "TASK": 1.86, "r²SCAN": 1.88}, {"member": "B in place of Si, 1.5 Å into the amorphous SiO₂ from interface 2, the C face, (000-1), of 4H-SiC under SiO₂ (at Si206, which was bonded to three O and one C)", "note": "In charge +1 the atoms ended in different forms in HSE06 and r²SCAN, so part of their difference is one of structure.", "HSE06": 1.12, "HISS": 1.54, "TASK": 0.95, "r²SCAN": 0.81}, {"member": "C in place of Si, 0.9 Å into the amorphous SiO₂ from interface 2, the C face, (000-1), of 4H-SiC under SiO₂ (at Si206, which was bonded to three O and one C)", "note": "In HSE06 these two charges are never the lowest together.", "HSE06": 5.1, "HISS": 5.57, "TASK": 4.62, "r²SCAN": 4.48}, {"member": "Ga in place of Si, 2.4 Å into the amorphous SiO₂ from interface 2, the C face, (000-1), of 4H-SiC under SiO₂ (at Si206, which was bonded to three O and one C)", "note": "In HSE06 these two charges are never the lowest together. A cell of twice the area moves HSE06's energy of charge +1 by +0.18 eV, so the values aren't converged to better than that.", "HSE06": -0.8, "HISS": -0.57, "TASK": -1.47, "r²SCAN": -1.22}, {"member": "Hf in place of Si, 2.5 Å into the amorphous SiO₂ from interface 2, the C face, (000-1), of 4H-SiC under SiO₂ (at Si206, which was bonded to three O and one C)", "note": "In HSE06 these two charges are never the lowest together. In HSE06 these atoms have left their sites in the clean stack, by up to 1.9 Å: in charge +2, +1, 0, −1 and −2, Si210 and O252. The energies and levels of such a charge include that rearrangement. In HSE06's charge +2, +1, 0, −1 and −2 the defect's rebonding has left C6 short of a bond, about 6 Å away and 1.0 Å into the 4H-SiC from interface 2, the C face, (000-1), of 4H-SiC under SiO₂. In charge +1 an unpaired electron is centred there. A carrier on such an atom counts as staying at the defect, but the place given and the model of the images don't follow it there. ", "HSE06": 1.32, "HISS": 1.51, "TASK": 0.64, "r²SCAN": 0.72}, {"member": "P in place of Si, 2.3 Å into the amorphous SiO₂ from interface 2, the C face, (000-1), of 4H-SiC under SiO₂ (at Si206, which was bonded to three O and one C)", "note": "In HSE06 these two charges are never the lowest together.", "HSE06": 2.23, "HISS": 2.67, "TASK": 1.81, "r²SCAN": 1.86}, {"member": "Sb in place of Si, 2.7 Å into the amorphous SiO₂ from interface 2, the C face, (000-1), of 4H-SiC under SiO₂ (at Si206, which was bonded to three O and one C)", "note": "In HSE06 these atoms have left their sites in the clean stack, by up to 1.7 Å: in charge +1, 0 and −1, Sb283. The energies and levels of such a charge include that rearrangement.", "HSE06": 2.27, "HISS": 2.69, "TASK": 1.88, "r²SCAN": 1.9}, {"member": "Sn in place of Si, 1.2 Å into the amorphous SiO₂ from interface 2, the C face, (000-1), of 4H-SiC under SiO₂ (at Si206, which was bonded to three O and one C)", "note": "In HSE06 these atoms have left their sites in the clean stack, by up to 1.8 Å: in charge −1 and −2, Sn283. The energies and levels of such a charge include that rearrangement.", "HSE06": 2.5, "HISS": 2.8, "TASK": 1.86, "r²SCAN": 1.73}, {"member": "Ti in place of Si, 1.3 Å into the amorphous SiO₂ from interface 2, the C face, (000-1), of 4H-SiC under SiO₂ (at Si206, which was bonded to three O and one C)", "HSE06": 3.5, "HISS": 3.62, "TASK": 3.33, "r²SCAN": 3.13}, {"member": "W in place of Si, 1.3 Å into the amorphous SiO₂ from interface 2, the C face, (000-1), of 4H-SiC under SiO₂ (at Si206, which was bonded to three O and one C)", "note": "In HSE06 these atoms have left their sites in the clean stack, by up to 1.8 Å: in charge −1 and −2, O251. The energies and levels of such a charge include that rearrangement.", "HSE06": 2.83, "HISS": 3.47, "TASK": 2.12, "r²SCAN": 2.18}], "agreement": {"margin": 0.05, "HISS against HSE06": {"on_each_member's_sign": {"agree": 11, "disagree": 0}, "on_each_pair's_order": {"agree": 51, "disagree": 0, "too_close_to_tell": 4}, "mean_difference": 0.361, "mean_absolute_difference_as_percent_of_the_mean_size": 16.4, "mean_absolute_difference_in_changes_between_members_as_percent_of_their_mean_size": 9.5}, "TASK against HSE06": {"on_each_member's_sign": {"agree": 10, "disagree": 0, "too_close_to_tell": 1}, "on_each_pair's_order": {"agree": 48, "disagree": 1, "too_close_to_tell": 6}, "mean_difference": -0.461, "mean_absolute_difference_as_percent_of_the_mean_size": 20.9, "mean_absolute_difference_in_changes_between_members_as_percent_of_their_mean_size": 12.7}, "r²SCAN against HSE06": {"on_each_member's_sign": {"agree": 11, "disagree": 0}, "on_each_pair's_order": {"agree": 48, "disagree": 4, "too_close_to_tell": 3}, "mean_difference": -0.467, "mean_absolute_difference_as_percent_of_the_mean_size": 21.2, "mean_absolute_difference_in_changes_between_members_as_percent_of_their_mean_size": 10.1}}}, {"quantity": "the formation energy of charge +1, in eV, with atoms exchanged with their elements and the Fermi level at the valence edge of 4H-SiC", "methods_and_checks": ["Plane-wave PAW DFT, with waves that fade out about a cutoff of 510 eV and end at 561, the one k-point (¼, ¼, ¼) and 0.01 eV of Gaussian smearing. The meta-GGA r²SCAN and the screened hybrid HSE06 each relaxed all the atoms, at a fixed lattice. Each cell is a periodic stack of 200 to 350 atoms or so, and a charge's images are corrected for in a model of layered dielectrics. Each charge has the lowest form that a search found near that site with the charge kept at the defect. Where a level lies outside the stack's gap, one of its charges is only metastable, and may lie several eV over a form that gives its carrier to the bands. A layer's band edges are calculated apart, in the same functional on a k-mesh, and lined up by the potential at its inner atoms. They are the bulk material's, and lack a thin layer's confinement, though a monolayer's are those of the lone sheet. A crystal's have r²SCAN's shift from spin–orbit coupling, which nothing else has, and a glass's lie in the tails of its bands. Against 10 measured levels of dangling bonds at Si and SiC under SiO₂, HSE06 was 0.58 eV off on average (28% of the gap). That failed our check, as it did no better between like cases than predicting no change. On Si its +1/0 levels were on average 0.31 eV too low (28%), and its 0/−1 levels 0.13 eV too high (12%). On SiC those of a C adatom over a second-layer C, which may not be the measured centre, were 2.01 eV too high (62%). On the hollow site, which was tried afterwards, its +1/0 level was 0.43 eV too low (13%), and its 0/−1 level 0.92 eV too high (28%). Against 46 measured levels of main-group defects in bulk crystals, placed in the middle of such stacks' channels, HSE06 gave a value for 43, and was 0.13 eV off on average (7% of the gap). That missed our marks, but beat predicting no change between like cases. Against 24 measured levels of transition metals placed likewise, HSE06 was 0.18 eV off on average (13% of the gap). That passed our check. Against 9 measured levels in insulators, which are less surely assigned, HSE06 gave a value for 7, and was 0.54 eV off on average (8% of the insulator's calculated gap), mostly too low. That missed our marks, but beat predicting no change between like cases. Against 36 measured valence offsets at insulators, HSE06 was 0.73 eV off on average (36% of their size), mostly too low. That missed our marks, but beat predicting no change between like cases. HSE06's isotropic hyperfine couplings were a median of 22% from 9 measured ones. That missed our marks, but beat predicting no change between like cases."], "members": [{"member": "Al in place of Si, 1.3 Å into the amorphous SiO₂ from interface 2, the C face, (000-1), of 4H-SiC under SiO₂ (at Si206, which was bonded to three O and one C)", "note": "In charge +1 the atoms ended in different forms in HSE06 and r²SCAN, so part of their difference is one of structure.", "HSE06": 2.09, "HISS": 1.84, "r²SCAN": 2.41}, {"member": "As in place of Si, 2.5 Å into the amorphous SiO₂ from interface 2, the C face, (000-1), of 4H-SiC under SiO₂ (at Si206, which was bonded to three O and one C)", "HSE06": 3.78, "HISS": 3.68, "r²SCAN": 4.37}, {"member": "B in place of Si, 1.5 Å into the amorphous SiO₂ from interface 2, the C face, (000-1), of 4H-SiC under SiO₂ (at Si206, which was bonded to three O and one C)", "note": "In charge +1 the atoms ended in different forms in HSE06 and r²SCAN, so part of their difference is one of structure.", "HSE06": 2.02, "HISS": 1.94, "r²SCAN": 2.37}, {"member": "Ga in place of Si, 2.4 Å into the amorphous SiO₂ from interface 2, the C face, (000-1), of 4H-SiC under SiO₂ (at Si206, which was bonded to three O and one C)", "note": "A cell of twice the area moves HSE06's energy of charge +1 by +0.18 eV, so the values aren't converged to better than that.", "HSE06": 4.75, "HISS": 4.7, "r²SCAN": 5.25}, {"member": "Hf in place of Si, 2.5 Å into the amorphous SiO₂ from interface 2, the C face, (000-1), of 4H-SiC under SiO₂ (at Si206, which was bonded to three O and one C)", "note": "In HSE06 these atoms have left their sites in the clean stack, by up to 1.9 Å: in charge +2, +1, 0, −1 and −2, Si210 and O252. The energies and levels of such a charge include that rearrangement. In HSE06's charge +2, +1, 0, −1 and −2 the defect's rebonding has left C6 short of a bond, about 6 Å away and 1.0 Å into the 4H-SiC from interface 2, the C face, (000-1), of 4H-SiC under SiO₂. In charge +1 an unpaired electron is centred there. A carrier on such an atom counts as staying at the defect, but the place given and the model of the images don't follow it there. ", "HSE06": -1.43, "HISS": -1.88, "r²SCAN": -1.24}, {"member": "La in place of Si, 3.0 Å into the amorphous SiO₂ from interface 2, the C face, (000-1), of 4H-SiC under SiO₂ (at Si206, which was bonded to three O and one C)", "note": "In HSE06 these atoms have left their sites in the clean stack, by up to 2.0 Å: in charge +1 and −1, La283. The energies and levels of such a charge include that rearrangement. A cell of twice the area moves HSE06's energy of charge +1 by +0.16 eV, so the values aren't converged to better than that.", "HSE06": -0.5, "HISS": -0.68, "r²SCAN": -0.22}, {"member": "P in place of Si, 2.3 Å into the amorphous SiO₂ from interface 2, the C face, (000-1), of 4H-SiC under SiO₂ (at Si206, which was bonded to three O and one C)", "HSE06": 0.27, "HISS": 0.02, "r²SCAN": 0.84}, {"member": "Sb in place of Si, 2.7 Å into the amorphous SiO₂ from interface 2, the C face, (000-1), of 4H-SiC under SiO₂ (at Si206, which was bonded to three O and one C)", "note": "In HSE06 these atoms have left their sites in the clean stack, by up to 1.7 Å: in charge +1, 0 and −1, Sb283. The energies and levels of such a charge include that rearrangement.", "HSE06": 4.85, "HISS": 4.84, "r²SCAN": 5.18}, {"member": "W in place of Si, 1.3 Å into the amorphous SiO₂ from interface 2, the C face, (000-1), of 4H-SiC under SiO₂ (at Si206, which was bonded to three O and one C)", "note": "In HSE06 these atoms have left their sites in the clean stack, by up to 1.8 Å: in charge −1 and −2, O251. The energies and levels of such a charge include that rearrangement.", "HSE06": 4.16, "HISS": 4.13, "r²SCAN": 4.43}], "agreement": {"margin": 0.05, "all methods": {"on_each_member's_sign": {"agree": 8, "disagree": 0, "too_close_to_tell": 1}, "on_each_pair's_order": {"agree": 34, "disagree": 2}}, "HISS against HSE06": {"on_each_member's_sign": {"agree": 8, "disagree": 0, "too_close_to_tell": 1}, "on_each_pair's_order": {"agree": 35, "disagree": 1}, "mean_difference": -0.156, "mean_absolute_difference_as_percent_of_the_mean_size": 5.9, "mean_absolute_difference_in_changes_between_members_as_percent_of_their_mean_size": 5.8}, "r²SCAN against HSE06": {"on_each_member's_sign": {"agree": 9, "disagree": 0}, "on_each_pair's_order": {"agree": 34, "disagree": 1, "too_close_to_tell": 1}, "mean_difference": 0.378, "mean_absolute_difference_as_percent_of_the_mean_size": 14.3, "mean_absolute_difference_in_changes_between_members_as_percent_of_their_mean_size": 5.9}}}, {"quantity": "the formation energy of charge 0, in eV, with atoms exchanged with their elements", "methods_and_checks": ["Plane-wave PAW DFT, with waves that fade out about a cutoff of 510 eV and end at 561, the one k-point (¼, ¼, ¼) and 0.01 eV of Gaussian smearing. The meta-GGA r²SCAN and the screened hybrid HSE06 each relaxed all the atoms, at a fixed lattice. Each cell is a periodic stack of 200 to 350 atoms or so, and a charge's images are corrected for in a model of layered dielectrics. Each charge has the lowest form that a search found near that site with the charge kept at the defect. Where a level lies outside the stack's gap, one of its charges is only metastable, and may lie several eV over a form that gives its carrier to the bands. A layer's band edges are calculated apart, in the same functional on a k-mesh, and lined up by the potential at its inner atoms. They are the bulk material's, and lack a thin layer's confinement, though a monolayer's are those of the lone sheet. A crystal's have r²SCAN's shift from spin–orbit coupling, which nothing else has, and a glass's lie in the tails of its bands. Against 10 measured levels of dangling bonds at Si and SiC under SiO₂, HSE06 was 0.58 eV off on average (28% of the gap). That failed our check, as it did no better between like cases than predicting no change. On Si its +1/0 levels were on average 0.31 eV too low (28%), and its 0/−1 levels 0.13 eV too high (12%). On SiC those of a C adatom over a second-layer C, which may not be the measured centre, were 2.01 eV too high (62%). On the hollow site, which was tried afterwards, its +1/0 level was 0.43 eV too low (13%), and its 0/−1 level 0.92 eV too high (28%). Against 46 measured levels of main-group defects in bulk crystals, placed in the middle of such stacks' channels, HSE06 gave a value for 43, and was 0.13 eV off on average (7% of the gap). That missed our marks, but beat predicting no change between like cases. Against 24 measured levels of transition metals placed likewise, HSE06 was 0.18 eV off on average (13% of the gap). That passed our check. Against 9 measured levels in insulators, which are less surely assigned, HSE06 gave a value for 7, and was 0.54 eV off on average (8% of the insulator's calculated gap), mostly too low. That missed our marks, but beat predicting no change between like cases. Against 36 measured valence offsets at insulators, HSE06 was 0.73 eV off on average (36% of their size), mostly too low. That missed our marks, but beat predicting no change between like cases. HSE06's isotropic hyperfine couplings were a median of 22% from 9 measured ones. That missed our marks, but beat predicting no change between like cases."], "members": [{"member": "Al in place of Si, 1.3 Å into the amorphous SiO₂ from interface 2, the C face, (000-1), of 4H-SiC under SiO₂ (at Si206, which was bonded to three O and one C)", "note": "In charge +1 the atoms ended in different forms in HSE06 and r²SCAN, so part of their difference is one of structure.", "HSE06": 2.21, "HISS": 2.21, "r²SCAN": 1.94}, {"member": "As in place of Si, 2.5 Å into the amorphous SiO₂ from interface 2, the C face, (000-1), of 4H-SiC under SiO₂ (at Si206, which was bonded to three O and one C)", "HSE06": 5.56, "HISS": 5.71, "r²SCAN": 5.45}, {"member": "B in place of Si, 1.5 Å into the amorphous SiO₂ from interface 2, the C face, (000-1), of 4H-SiC under SiO₂ (at Si206, which was bonded to three O and one C)", "note": "In charge +1 the atoms ended in different forms in HSE06 and r²SCAN, so part of their difference is one of structure.", "HSE06": 2.29, "HISS": 2.38, "r²SCAN": 2.21}, {"member": "C in place of Si, 0.9 Å into the amorphous SiO₂ from interface 2, the C face, (000-1), of 4H-SiC under SiO₂ (at Si206, which was bonded to three O and one C)", "HSE06": 4.94, "HISS": 5.26, "r²SCAN": 5.19}, {"member": "Ga in place of Si, 2.4 Å into the amorphous SiO₂ from interface 2, the C face, (000-1), of 4H-SiC under SiO₂ (at Si206, which was bonded to three O and one C)", "note": "A cell of twice the area moves HSE06's energy of charge +1 by +0.18 eV, so the values aren't converged to better than that.", "HSE06": 6.18, "HISS": 6.42, "r²SCAN": 6.12}, {"member": "Ge in place of Si, 1.1 Å into the amorphous SiO₂ from interface 2, the C face, (000-1), of 4H-SiC under SiO₂ (at Si206, which was bonded to three O and one C)", "HSE06": 3.4, "HISS": 3.58, "r²SCAN": 3.46}, {"member": "Hf in place of Si, 2.5 Å into the amorphous SiO₂ from interface 2, the C face, (000-1), of 4H-SiC under SiO₂ (at Si206, which was bonded to three O and one C)", "note": "In HSE06 these atoms have left their sites in the clean stack, by up to 1.9 Å: in charge +2, +1, 0, −1 and −2, Si210 and O252. The energies and levels of such a charge include that rearrangement. In HSE06's charge +2, +1, 0, −1 and −2 the defect's rebonding has left C6 short of a bond, about 6 Å away and 1.0 Å into the 4H-SiC from interface 2, the C face, (000-1), of 4H-SiC under SiO₂. In charge +1 an unpaired electron is centred there. A carrier on such an atom counts as staying at the defect, but the place given and the model of the images don't follow it there. ", "HSE06": 0.25, "HISS": 0.21, "r²SCAN": 0.08}, {"member": "P in place of Si, 2.3 Å into the amorphous SiO₂ from interface 2, the C face, (000-1), of 4H-SiC under SiO₂ (at Si206, which was bonded to three O and one C)", "HSE06": 4.43, "HISS": 4.52, "r²SCAN": 4.37}, {"member": "Sb in place of Si, 2.7 Å into the amorphous SiO₂ from interface 2, the C face, (000-1), of 4H-SiC under SiO₂ (at Si206, which was bonded to three O and one C)", "note": "In HSE06 these atoms have left their sites in the clean stack, by up to 1.7 Å: in charge +1, 0 and −1, Sb283. The energies and levels of such a charge include that rearrangement.", "HSE06": 5.56, "HISS": 5.69, "r²SCAN": 5.28}, {"member": "Sn in place of Si, 1.2 Å into the amorphous SiO₂ from interface 2, the C face, (000-1), of 4H-SiC under SiO₂ (at Si206, which was bonded to three O and one C)", "note": "In HSE06 these atoms have left their sites in the clean stack, by up to 1.8 Å: in charge −1 and −2, Sn283. The energies and levels of such a charge include that rearrangement.", "HSE06": 5.38, "HISS": 5.62, "r²SCAN": 5.33}, {"member": "Ti in place of Si, 1.3 Å into the amorphous SiO₂ from interface 2, the C face, (000-1), of 4H-SiC under SiO₂ (at Si206, which was bonded to three O and one C)", "HSE06": 0.44, "HISS": 0.49, "r²SCAN": 0.53}, {"member": "W in place of Si, 1.3 Å into the amorphous SiO₂ from interface 2, the C face, (000-1), of 4H-SiC under SiO₂ (at Si206, which was bonded to three O and one C)", "note": "In HSE06 these atoms have left their sites in the clean stack, by up to 1.8 Å: in charge −1 and −2, O251. The energies and levels of such a charge include that rearrangement.", "HSE06": 5.98, "HISS": 6.11, "r²SCAN": 5.93}], "agreement": {"margin": 0.05, "all methods": {"on_each_member's_sign": {"agree": 12, "disagree": 0}, "on_each_pair's_order": {"agree": 64, "disagree": 0, "too_close_to_tell": 2}}, "HISS against HSE06": {"on_each_member's_sign": {"agree": 12, "disagree": 0}, "on_each_pair's_order": {"agree": 65, "disagree": 0, "too_close_to_tell": 1}, "mean_difference": 0.132, "mean_absolute_difference_as_percent_of_the_mean_size": 3.6, "mean_absolute_difference_in_changes_between_members_as_percent_of_their_mean_size": 5.0}, "r²SCAN against HSE06": {"on_each_member's_sign": {"agree": 12, "disagree": 0}, "on_each_pair's_order": {"agree": 64, "disagree": 0, "too_close_to_tell": 2}, "mean_difference": -0.0608, "mean_absolute_difference_as_percent_of_the_mean_size": 3.3, "mean_absolute_difference_in_changes_between_members_as_percent_of_their_mean_size": 6.9}}}, {"quantity": "the formation energy of charge −1, in eV, with atoms exchanged with their elements and the Fermi level at the valence edge of 4H-SiC", "methods_and_checks": ["Plane-wave PAW DFT, with waves that fade out about a cutoff of 510 eV and end at 561, the one k-point (¼, ¼, ¼) and 0.01 eV of Gaussian smearing. The meta-GGA r²SCAN and the screened hybrid HSE06 each relaxed all the atoms, at a fixed lattice. Each cell is a periodic stack of 200 to 350 atoms or so, and a charge's images are corrected for in a model of layered dielectrics. Each charge has the lowest form that a search found near that site with the charge kept at the defect. Where a level lies outside the stack's gap, one of its charges is only metastable, and may lie several eV over a form that gives its carrier to the bands. A layer's band edges are calculated apart, in the same functional on a k-mesh, and lined up by the potential at its inner atoms. They are the bulk material's, and lack a thin layer's confinement, though a monolayer's are those of the lone sheet. A crystal's have r²SCAN's shift from spin–orbit coupling, which nothing else has, and a glass's lie in the tails of its bands. Against 10 measured levels of dangling bonds at Si and SiC under SiO₂, HSE06 was 0.58 eV off on average (28% of the gap). That failed our check, as it did no better between like cases than predicting no change. On Si its +1/0 levels were on average 0.31 eV too low (28%), and its 0/−1 levels 0.13 eV too high (12%). On SiC those of a C adatom over a second-layer C, which may not be the measured centre, were 2.01 eV too high (62%). On the hollow site, which was tried afterwards, its +1/0 level was 0.43 eV too low (13%), and its 0/−1 level 0.92 eV too high (28%). Against 46 measured levels of main-group defects in bulk crystals, placed in the middle of such stacks' channels, HSE06 gave a value for 43, and was 0.13 eV off on average (7% of the gap). That missed our marks, but beat predicting no change between like cases. Against 24 measured levels of transition metals placed likewise, HSE06 was 0.18 eV off on average (13% of the gap). That passed our check. Against 9 measured levels in insulators, which are less surely assigned, HSE06 gave a value for 7, and was 0.54 eV off on average (8% of the insulator's calculated gap), mostly too low. That missed our marks, but beat predicting no change between like cases. Against 36 measured valence offsets at insulators, HSE06 was 0.73 eV off on average (36% of their size), mostly too low. That missed our marks, but beat predicting no change between like cases. HSE06's isotropic hyperfine couplings were a median of 22% from 9 measured ones. That missed our marks, but beat predicting no change between like cases."], "members": [{"member": "Al in place of Si, 1.3 Å into the amorphous SiO₂ from interface 2, the C face, (000-1), of 4H-SiC under SiO₂ (at Si206, which was bonded to three O and one C)", "note": "In charge +1 the atoms ended in different forms in HSE06 and r²SCAN, so part of their difference is one of structure.", "HSE06": 2.56, "HISS": 2.88, "r²SCAN": 2.02}, {"member": "As in place of Si, 2.5 Å into the amorphous SiO₂ from interface 2, the C face, (000-1), of 4H-SiC under SiO₂ (at Si206, which was bonded to three O and one C)", "HSE06": 7.82, "HISS": 8.4, "r²SCAN": 7.33}, {"member": "B in place of Si, 1.5 Å into the amorphous SiO₂ from interface 2, the C face, (000-1), of 4H-SiC under SiO₂ (at Si206, which was bonded to three O and one C)", "note": "In charge +1 the atoms ended in different forms in HSE06 and r²SCAN, so part of their difference is one of structure.", "HSE06": 3.41, "HISS": 3.92, "r²SCAN": 3.03}, {"member": "C in place of Si, 0.9 Å into the amorphous SiO₂ from interface 2, the C face, (000-1), of 4H-SiC under SiO₂ (at Si206, which was bonded to three O and one C)", "HSE06": 10.05, "HISS": 10.84, "r²SCAN": 9.67}, {"member": "Ga in place of Si, 2.4 Å into the amorphous SiO₂ from interface 2, the C face, (000-1), of 4H-SiC under SiO₂ (at Si206, which was bonded to three O and one C)", "note": "A cell of twice the area moves HSE06's energy of charge +1 by +0.18 eV, so the values aren't converged to better than that.", "HSE06": 5.38, "HISS": 5.84, "r²SCAN": 4.9}, {"member": "Hf in place of Si, 2.5 Å into the amorphous SiO₂ from interface 2, the C face, (000-1), of 4H-SiC under SiO₂ (at Si206, which was bonded to three O and one C)", "note": "In HSE06 these atoms have left their sites in the clean stack, by up to 1.9 Å: in charge +2, +1, 0, −1 and −2, Si210 and O252. The energies and levels of such a charge include that rearrangement. In HSE06's charge +2, +1, 0, −1 and −2 the defect's rebonding has left C6 short of a bond, about 6 Å away and 1.0 Å into the 4H-SiC from interface 2, the C face, (000-1), of 4H-SiC under SiO₂. In charge +1 an unpaired electron is centred there. A carrier on such an atom counts as staying at the defect, but the place given and the model of the images don't follow it there. ", "HSE06": 1.58, "HISS": 1.72, "r²SCAN": 0.8}, {"member": "La in place of Si, 3.0 Å into the amorphous SiO₂ from interface 2, the C face, (000-1), of 4H-SiC under SiO₂ (at Si206, which was bonded to three O and one C)", "note": "In HSE06 these atoms have left their sites in the clean stack, by up to 2.0 Å: in charge +1 and −1, La283. The energies and levels of such a charge include that rearrangement. A cell of twice the area moves HSE06's energy of charge +1 by +0.16 eV, so the values aren't converged to better than that.", "HSE06": 3.55, "HISS": 4.04, "r²SCAN": 2.8}, {"member": "P in place of Si, 2.3 Å into the amorphous SiO₂ from interface 2, the C face, (000-1), of 4H-SiC under SiO₂ (at Si206, which was bonded to three O and one C)", "HSE06": 6.66, "HISS": 7.19, "r²SCAN": 6.23}, {"member": "Sb in place of Si, 2.7 Å into the amorphous SiO₂ from interface 2, the C face, (000-1), of 4H-SiC under SiO₂ (at Si206, which was bonded to three O and one C)", "note": "In HSE06 these atoms have left their sites in the clean stack, by up to 1.7 Å: in charge +1, 0 and −1, Sb283. The energies and levels of such a charge include that rearrangement.", "HSE06": 7.83, "HISS": 8.38, "r²SCAN": 7.18}, {"member": "Sn in place of Si, 1.2 Å into the amorphous SiO₂ from interface 2, the C face, (000-1), of 4H-SiC under SiO₂ (at Si206, which was bonded to three O and one C)", "note": "In HSE06 these atoms have left their sites in the clean stack, by up to 1.8 Å: in charge −1 and −2, Sn283. The energies and levels of such a charge include that rearrangement.", "HSE06": 7.87, "HISS": 8.42, "r²SCAN": 7.06}, {"member": "Ti in place of Si, 1.3 Å into the amorphous SiO₂ from interface 2, the C face, (000-1), of 4H-SiC under SiO₂ (at Si206, which was bonded to three O and one C)", "HSE06": 3.95, "HISS": 4.11, "r²SCAN": 3.66}, {"member": "W in place of Si, 1.3 Å into the amorphous SiO₂ from interface 2, the C face, (000-1), of 4H-SiC under SiO₂ (at Si206, which was bonded to three O and one C)", "note": "In HSE06 these atoms have left their sites in the clean stack, by up to 1.8 Å: in charge −1 and −2, O251. The energies and levels of such a charge include that rearrangement.", "HSE06": 8.81, "HISS": 9.57, "r²SCAN": 8.11}], "agreement": {"margin": 0.05, "all methods": {"on_each_member's_sign": {"agree": 12, "disagree": 0}, "on_each_pair's_order": {"agree": 62, "disagree": 1, "too_close_to_tell": 3}}, "HISS against HSE06": {"on_each_member's_sign": {"agree": 12, "disagree": 0}, "on_each_pair's_order": {"agree": 63, "disagree": 0, "too_close_to_tell": 3}, "mean_difference": 0.487, "mean_absolute_difference_as_percent_of_the_mean_size": 8.4, "mean_absolute_difference_in_changes_between_members_as_percent_of_their_mean_size": 7.0}, "r²SCAN against HSE06": {"on_each_member's_sign": {"agree": 12, "disagree": 0}, "on_each_pair's_order": {"agree": 62, "disagree": 1, "too_close_to_tell": 3}, "mean_difference": -0.557, "mean_absolute_difference_as_percent_of_the_mean_size": 9.6, "mean_absolute_difference_in_changes_between_members_as_percent_of_their_mean_size": 6.4}}}, {"quantity": "the level −1/−2, in eV over the valence edge of 4H-SiC", "methods_and_checks": ["Plane-wave PAW DFT, with waves that fade out about a cutoff of 510 eV and end at 561, the one k-point (¼, ¼, ¼) and 0.01 eV of Gaussian smearing. The meta-GGA r²SCAN and the screened hybrid HSE06 each relaxed all the atoms, at a fixed lattice. Each cell is a periodic stack of 200 to 350 atoms or so, and a charge's images are corrected for in a model of layered dielectrics. Each charge has the lowest form that a search found near that site with the charge kept at the defect. Where a level lies outside the stack's gap, one of its charges is only metastable, and may lie several eV over a form that gives its carrier to the bands. A layer's band edges are calculated apart, in the same functional on a k-mesh, and lined up by the potential at its inner atoms. They are the bulk material's, and lack a thin layer's confinement, though a monolayer's are those of the lone sheet. A crystal's have r²SCAN's shift from spin–orbit coupling, which nothing else has, and a glass's lie in the tails of its bands. Against 10 measured levels of dangling bonds at Si and SiC under SiO₂, HSE06 was 0.58 eV off on average (28% of the gap). That failed our check, as it did no better between like cases than predicting no change. On Si its +1/0 levels were on average 0.31 eV too low (28%), and its 0/−1 levels 0.13 eV too high (12%). On SiC those of a C adatom over a second-layer C, which may not be the measured centre, were 2.01 eV too high (62%). On the hollow site, which was tried afterwards, its +1/0 level was 0.43 eV too low (13%), and its 0/−1 level 0.92 eV too high (28%). Against 46 measured levels of main-group defects in bulk crystals, placed in the middle of such stacks' channels, HSE06 gave a value for 43, and was 0.13 eV off on average (7% of the gap). That missed our marks, but beat predicting no change between like cases. Against 24 measured levels of transition metals placed likewise, HSE06 was 0.18 eV off on average (13% of the gap). That passed our check. Against 9 measured levels in insulators, which are less surely assigned, HSE06 gave a value for 7, and was 0.54 eV off on average (8% of the insulator's calculated gap), mostly too low. That missed our marks, but beat predicting no change between like cases. Against 36 measured valence offsets at insulators, HSE06 was 0.73 eV off on average (36% of their size), mostly too low. That missed our marks, but beat predicting no change between like cases. HSE06's isotropic hyperfine couplings were a median of 22% from 9 measured ones. That missed our marks, but beat predicting no change between like cases."], "members": [{"member": "C in place of Si, 0.9 Å into the amorphous SiO₂ from interface 2, the C face, (000-1), of 4H-SiC under SiO₂ (at Si206, which was bonded to three O and one C)", "note": "In HSE06 these two charges are never the lowest together.", "HSE06": 3.84, "HISS": 4.32, "TASK": 3.5, "r²SCAN": 3.42}, {"member": "Hf in place of Si, 2.5 Å into the amorphous SiO₂ from interface 2, the C face, (000-1), of 4H-SiC under SiO₂ (at Si206, which was bonded to three O and one C)", "note": "In HSE06 these atoms have left their sites in the clean stack, by up to 1.9 Å: in charge +2, +1, 0, −1 and −2, Si210 and O252. The energies and levels of such a charge include that rearrangement. In HSE06's charge +2, +1, 0, −1 and −2 the defect's rebonding has left C6 short of a bond, about 6 Å away and 1.0 Å into the 4H-SiC from interface 2, the C face, (000-1), of 4H-SiC under SiO₂. In charge +1 an unpaired electron is centred there. A carrier on such an atom counts as staying at the defect, but the place given and the model of the images don't follow it there. ", "HSE06": 2.54, "HISS": 3.05, "TASK": 2.28, "r²SCAN": 2.16}, {"member": "Sn in place of Si, 1.2 Å into the amorphous SiO₂ from interface 2, the C face, (000-1), of 4H-SiC under SiO₂ (at Si206, which was bonded to three O and one C)", "note": "In HSE06 these atoms have left their sites in the clean stack, by up to 1.8 Å: in charge −1 and −2, Sn283. The energies and levels of such a charge include that rearrangement.", "HSE06": 2.83, "HISS": 3.28, "TASK": 2.43, "r²SCAN": 2.44}, {"member": "W in place of Si, 1.3 Å into the amorphous SiO₂ from interface 2, the C face, (000-1), of 4H-SiC under SiO₂ (at Si206, which was bonded to three O and one C)", "note": "In HSE06 these atoms have left their sites in the clean stack, by up to 1.8 Å: in charge −1 and −2, O251. The energies and levels of such a charge include that rearrangement.", "HSE06": 4.08, "HISS": 4.56, "TASK": 3.87, "r²SCAN": 3.5}], "agreement": {"margin": 0.05, "HISS against HSE06": {"on_each_member's_sign": {"agree": 4, "disagree": 0}, "on_each_pair's_order": {"agree": 6, "disagree": 0}, "mean_difference": 0.48, "mean_absolute_difference_as_percent_of_the_mean_size": 14.4, "mean_absolute_difference_in_changes_between_members_as_percent_of_their_mean_size": 3.2}, "TASK against HSE06": {"on_each_member's_sign": {"agree": 4, "disagree": 0}, "on_each_pair's_order": {"agree": 6, "disagree": 0}, "mean_difference": -0.302, "mean_absolute_difference_as_percent_of_the_mean_size": 9.1, "mean_absolute_difference_in_changes_between_members_as_percent_of_their_mean_size": 11.5}, "r²SCAN against HSE06": {"on_each_member's_sign": {"agree": 4, "disagree": 0}, "on_each_pair's_order": {"agree": 6, "disagree": 0}, "mean_difference": -0.443, "mean_absolute_difference_as_percent_of_the_mean_size": 13.3, "mean_absolute_difference_in_changes_between_members_as_percent_of_their_mean_size": 11.2}}}, {"quantity": "the formation energy of charge −2, in eV, with atoms exchanged with their elements and the Fermi level at the valence edge of 4H-SiC", "methods_and_checks": ["Plane-wave PAW DFT, with waves that fade out about a cutoff of 510 eV and end at 561, the one k-point (¼, ¼, ¼) and 0.01 eV of Gaussian smearing. The meta-GGA r²SCAN and the screened hybrid HSE06 each relaxed all the atoms, at a fixed lattice. Each cell is a periodic stack of 200 to 350 atoms or so, and a charge's images are corrected for in a model of layered dielectrics. Each charge has the lowest form that a search found near that site with the charge kept at the defect. Where a level lies outside the stack's gap, one of its charges is only metastable, and may lie several eV over a form that gives its carrier to the bands. A layer's band edges are calculated apart, in the same functional on a k-mesh, and lined up by the potential at its inner atoms. They are the bulk material's, and lack a thin layer's confinement, though a monolayer's are those of the lone sheet. A crystal's have r²SCAN's shift from spin–orbit coupling, which nothing else has, and a glass's lie in the tails of its bands. Against 10 measured levels of dangling bonds at Si and SiC under SiO₂, HSE06 was 0.58 eV off on average (28% of the gap). That failed our check, as it did no better between like cases than predicting no change. On Si its +1/0 levels were on average 0.31 eV too low (28%), and its 0/−1 levels 0.13 eV too high (12%). On SiC those of a C adatom over a second-layer C, which may not be the measured centre, were 2.01 eV too high (62%). On the hollow site, which was tried afterwards, its +1/0 level was 0.43 eV too low (13%), and its 0/−1 level 0.92 eV too high (28%). Against 46 measured levels of main-group defects in bulk crystals, placed in the middle of such stacks' channels, HSE06 gave a value for 43, and was 0.13 eV off on average (7% of the gap). That missed our marks, but beat predicting no change between like cases. Against 24 measured levels of transition metals placed likewise, HSE06 was 0.18 eV off on average (13% of the gap). That passed our check. Against 9 measured levels in insulators, which are less surely assigned, HSE06 gave a value for 7, and was 0.54 eV off on average (8% of the insulator's calculated gap), mostly too low. That missed our marks, but beat predicting no change between like cases. Against 36 measured valence offsets at insulators, HSE06 was 0.73 eV off on average (36% of their size), mostly too low. That missed our marks, but beat predicting no change between like cases. HSE06's isotropic hyperfine couplings were a median of 22% from 9 measured ones. That missed our marks, but beat predicting no change between like cases."], "members": [{"member": "C in place of Si, 0.9 Å into the amorphous SiO₂ from interface 2, the C face, (000-1), of 4H-SiC under SiO₂ (at Si206, which was bonded to three O and one C)", "HSE06": 13.89, "HISS": 15.16, "r²SCAN": 13.09}, {"member": "Hf in place of Si, 2.5 Å into the amorphous SiO₂ from interface 2, the C face, (000-1), of 4H-SiC under SiO₂ (at Si206, which was bonded to three O and one C)", "note": "In HSE06 these atoms have left their sites in the clean stack, by up to 1.9 Å: in charge +2, +1, 0, −1 and −2, Si210 and O252. The energies and levels of such a charge include that rearrangement. In HSE06's charge +2, +1, 0, −1 and −2 the defect's rebonding has left C6 short of a bond, about 6 Å away and 1.0 Å into the 4H-SiC from interface 2, the C face, (000-1), of 4H-SiC under SiO₂. In charge +1 an unpaired electron is centred there. A carrier on such an atom counts as staying at the defect, but the place given and the model of the images don't follow it there. ", "HSE06": 4.11, "HISS": 4.78, "r²SCAN": 2.96}, {"member": "Sn in place of Si, 1.2 Å into the amorphous SiO₂ from interface 2, the C face, (000-1), of 4H-SiC under SiO₂ (at Si206, which was bonded to three O and one C)", "note": "In HSE06 these atoms have left their sites in the clean stack, by up to 1.8 Å: in charge −1 and −2, Sn283. The energies and levels of such a charge include that rearrangement.", "HSE06": 10.7, "HISS": 11.7, "r²SCAN": 9.49}, {"member": "W in place of Si, 1.3 Å into the amorphous SiO₂ from interface 2, the C face, (000-1), of 4H-SiC under SiO₂ (at Si206, which was bonded to three O and one C)", "note": "In HSE06 these atoms have left their sites in the clean stack, by up to 1.8 Å: in charge −1 and −2, O251. The energies and levels of such a charge include that rearrangement.", "HSE06": 12.88, "HISS": 14.13, "r²SCAN": 11.61}], "agreement": {"margin": 0.05, "all methods": {"on_each_member's_sign": {"agree": 4, "disagree": 0}, "on_each_pair's_order": {"agree": 6, "disagree": 0}}, "HISS against HSE06": {"on_each_member's_sign": {"agree": 4, "disagree": 0}, "on_each_pair's_order": {"agree": 6, "disagree": 0}, "mean_difference": 1.05, "mean_absolute_difference_as_percent_of_the_mean_size": 10.1, "mean_absolute_difference_in_changes_between_members_as_percent_of_their_mean_size": 6.5}, "r²SCAN against HSE06": {"on_each_member's_sign": {"agree": 4, "disagree": 0}, "on_each_pair's_order": {"agree": 6, "disagree": 0}, "mean_difference": -1.11, "mean_absolute_difference_as_percent_of_the_mean_size": 10.7, "mean_absolute_difference_in_changes_between_members_as_percent_of_their_mean_size": 4.7}}}, {"quantity": "the level +1/−1, in eV over the valence edge of 4H-SiC", "methods_and_checks": ["Plane-wave PAW DFT, with waves that fade out about a cutoff of 510 eV and end at 561, the one k-point (¼, ¼, ¼) and 0.01 eV of Gaussian smearing. The meta-GGA r²SCAN and the screened hybrid HSE06 each relaxed all the atoms, at a fixed lattice. Each cell is a periodic stack of 200 to 350 atoms or so, and a charge's images are corrected for in a model of layered dielectrics. Each charge has the lowest form that a search found near that site with the charge kept at the defect. Where a level lies outside the stack's gap, one of its charges is only metastable, and may lie several eV over a form that gives its carrier to the bands. A layer's band edges are calculated apart, in the same functional on a k-mesh, and lined up by the potential at its inner atoms. They are the bulk material's, and lack a thin layer's confinement, though a monolayer's are those of the lone sheet. A crystal's have r²SCAN's shift from spin–orbit coupling, which nothing else has, and a glass's lie in the tails of its bands. Against 10 measured levels of dangling bonds at Si and SiC under SiO₂, HSE06 was 0.58 eV off on average (28% of the gap). That failed our check, as it did no better between like cases than predicting no change. On Si its +1/0 levels were on average 0.31 eV too low (28%), and its 0/−1 levels 0.13 eV too high (12%). On SiC those of a C adatom over a second-layer C, which may not be the measured centre, were 2.01 eV too high (62%). On the hollow site, which was tried afterwards, its +1/0 level was 0.43 eV too low (13%), and its 0/−1 level 0.92 eV too high (28%). Against 46 measured levels of main-group defects in bulk crystals, placed in the middle of such stacks' channels, HSE06 gave a value for 43, and was 0.13 eV off on average (7% of the gap). That missed our marks, but beat predicting no change between like cases. Against 24 measured levels of transition metals placed likewise, HSE06 was 0.18 eV off on average (13% of the gap). That passed our check. Against 9 measured levels in insulators, which are less surely assigned, HSE06 gave a value for 7, and was 0.54 eV off on average (8% of the insulator's calculated gap), mostly too low. That missed our marks, but beat predicting no change between like cases. Against 36 measured valence offsets at insulators, HSE06 was 0.73 eV off on average (36% of their size), mostly too low. That missed our marks, but beat predicting no change between like cases. HSE06's isotropic hyperfine couplings were a median of 22% from 9 measured ones. That missed our marks, but beat predicting no change between like cases."], "members": [{"member": "Ga in place of Si, 2.4 Å into the amorphous SiO₂ from interface 2, the C face, (000-1), of 4H-SiC under SiO₂ (at Si206, which was bonded to three O and one C)", "note": "A cell of twice the area moves HSE06's energy of charge +1 by +0.18 eV, so the values aren't converged to better than that.", "HSE06": 0.32, "HISS": 0.57, "TASK": -0.29, "r²SCAN": -0.17}, {"member": "Hf in place of Si, 2.5 Å into the amorphous SiO₂ from interface 2, the C face, (000-1), of 4H-SiC under SiO₂ (at Si206, which was bonded to three O and one C)", "note": "In HSE06 these atoms have left their sites in the clean stack, by up to 1.9 Å: in charge +2, +1, 0, −1 and −2, Si210 and O252. The energies and levels of such a charge include that rearrangement. In HSE06's charge +2, +1, 0, −1 and −2 the defect's rebonding has left C6 short of a bond, about 6 Å away and 1.0 Å into the 4H-SiC from interface 2, the C face, (000-1), of 4H-SiC under SiO₂. In charge +1 an unpaired electron is centred there. A carrier on such an atom counts as staying at the defect, but the place given and the model of the images don't follow it there. ", "HSE06": 1.5, "HISS": 1.8, "TASK": 0.97, "r²SCAN": 1.02}, {"member": "La in place of Si, 3.0 Å into the amorphous SiO₂ from interface 2, the C face, (000-1), of 4H-SiC under SiO₂ (at Si206, which was bonded to three O and one C)", "note": "In HSE06 these atoms have left their sites in the clean stack, by up to 2.0 Å: in charge +1 and −1, La283. The energies and levels of such a charge include that rearrangement. A cell of twice the area moves HSE06's energy of charge +1 by +0.16 eV, so the values aren't converged to better than that.", "HSE06": 2.03, "HISS": 2.36, "TASK": 1.42, "r²SCAN": 1.51}, {"member": "P in place of Si, 2.3 Å into the amorphous SiO₂ from interface 2, the C face, (000-1), of 4H-SiC under SiO₂ (at Si206, which was bonded to three O and one C)", "HSE06": 3.2, "HISS": 3.59, "TASK": 2.85, "r²SCAN": 2.69}], "agreement": {"margin": 0.05, "HISS against HSE06": {"on_each_member's_sign": {"agree": 4, "disagree": 0}, "on_each_pair's_order": {"agree": 6, "disagree": 0}, "mean_difference": 0.317, "mean_absolute_difference_as_percent_of_the_mean_size": 18.0, "mean_absolute_difference_in_changes_between_members_as_percent_of_their_mean_size": 4.9}, "TASK against HSE06": {"on_each_member's_sign": {"agree": 3, "disagree": 1}, "on_each_pair's_order": {"agree": 6, "disagree": 0}, "mean_difference": -0.525, "mean_absolute_difference_as_percent_of_the_mean_size": 29.8, "mean_absolute_difference_in_changes_between_members_as_percent_of_their_mean_size": 9.4}, "r²SCAN against HSE06": {"on_each_member's_sign": {"agree": 3, "disagree": 1}, "on_each_pair's_order": {"agree": 6, "disagree": 0}, "mean_difference": -0.5, "mean_absolute_difference_as_percent_of_the_mean_size": 28.4, "mean_absolute_difference_in_changes_between_members_as_percent_of_their_mean_size": 1.5}}}, {"quantity": "the level +2/+1, in eV over the valence edge of 4H-SiC", "methods_and_checks": ["Plane-wave PAW DFT, with waves that fade out about a cutoff of 510 eV and end at 561, the one k-point (¼, ¼, ¼) and 0.01 eV of Gaussian smearing. The meta-GGA r²SCAN and the screened hybrid HSE06 each relaxed all the atoms, at a fixed lattice. Each cell is a periodic stack of 200 to 350 atoms or so, and a charge's images are corrected for in a model of layered dielectrics. Each charge has the lowest form that a search found near that site with the charge kept at the defect. Where a level lies outside the stack's gap, one of its charges is only metastable, and may lie several eV over a form that gives its carrier to the bands. A layer's band edges are calculated apart, in the same functional on a k-mesh, and lined up by the potential at its inner atoms. They are the bulk material's, and lack a thin layer's confinement, though a monolayer's are those of the lone sheet. A crystal's have r²SCAN's shift from spin–orbit coupling, which nothing else has, and a glass's lie in the tails of its bands. Against 10 measured levels of dangling bonds at Si and SiC under SiO₂, HSE06 was 0.58 eV off on average (28% of the gap). That failed our check, as it did no better between like cases than predicting no change. On Si its +1/0 levels were on average 0.31 eV too low (28%), and its 0/−1 levels 0.13 eV too high (12%). On SiC those of a C adatom over a second-layer C, which may not be the measured centre, were 2.01 eV too high (62%). On the hollow site, which was tried afterwards, its +1/0 level was 0.43 eV too low (13%), and its 0/−1 level 0.92 eV too high (28%). Against 46 measured levels of main-group defects in bulk crystals, placed in the middle of such stacks' channels, HSE06 gave a value for 43, and was 0.13 eV off on average (7% of the gap). That missed our marks, but beat predicting no change between like cases. Against 24 measured levels of transition metals placed likewise, HSE06 was 0.18 eV off on average (13% of the gap). That passed our check. Against 9 measured levels in insulators, which are less surely assigned, HSE06 gave a value for 7, and was 0.54 eV off on average (8% of the insulator's calculated gap), mostly too low. That missed our marks, but beat predicting no change between like cases. Against 36 measured valence offsets at insulators, HSE06 was 0.73 eV off on average (36% of their size), mostly too low. That missed our marks, but beat predicting no change between like cases. HSE06's isotropic hyperfine couplings were a median of 22% from 9 measured ones. That missed our marks, but beat predicting no change between like cases."], "members": [{"member": "Hf in place of Si, 2.5 Å into the amorphous SiO₂ from interface 2, the C face, (000-1), of 4H-SiC under SiO₂ (at Si206, which was bonded to three O and one C)", "note": "In HSE06 these atoms have left their sites in the clean stack, by up to 1.9 Å: in charge +2, +1, 0, −1 and −2, Si210 and O252. The energies and levels of such a charge include that rearrangement. In HSE06's charge +2, +1, 0, −1 and −2 the defect's rebonding has left C6 short of a bond, about 6 Å away and 1.0 Å into the 4H-SiC from interface 2, the C face, (000-1), of 4H-SiC under SiO₂. In charge +1 an unpaired electron is centred there. A carrier on such an atom counts as staying at the defect, but the place given and the model of the images don't follow it there. ", "HSE06": -0.04, "HISS": 0.02, "TASK": -0.25}, {"member": "W in place of Si, 1.3 Å into the amorphous SiO₂ from interface 2, the C face, (000-1), of 4H-SiC under SiO₂ (at Si206, which was bonded to three O and one C)", "note": "In HSE06 these atoms have left their sites in the clean stack, by up to 1.8 Å: in charge −1 and −2, O251. The energies and levels of such a charge include that rearrangement.", "HSE06": 0.68, "HISS": 0.74, "TASK": 0.49, "r²SCAN": 0.41}], "agreement": {"margin": 0.05, "HISS against HSE06": {"on_each_member's_sign": {"agree": 1, "disagree": 0, "too_close_to_tell": 1}, "on_each_pair's_order": {"agree": 1, "disagree": 0}, "mean_difference": 0.06, "mean_absolute_difference_as_percent_of_the_mean_size": 16.7, "mean_absolute_difference_in_changes_between_members_as_percent_of_their_mean_size": 0.0}, "TASK against HSE06": {"on_each_member's_sign": {"agree": 1, "disagree": 0, "too_close_to_tell": 1}, "on_each_pair's_order": {"agree": 1, "disagree": 0}, "mean_difference": -0.2, "mean_absolute_difference_as_percent_of_the_mean_size": 55.6, "mean_absolute_difference_in_changes_between_members_as_percent_of_their_mean_size": 2.8}}}, {"quantity": "the formation energy of charge +2, in eV, with atoms exchanged with their elements and the Fermi level at the valence edge of 4H-SiC", "methods_and_checks": ["Plane-wave PAW DFT, with waves that fade out about a cutoff of 510 eV and end at 561, the one k-point (¼, ¼, ¼) and 0.01 eV of Gaussian smearing. The meta-GGA r²SCAN and the screened hybrid HSE06 each relaxed all the atoms, at a fixed lattice. Each cell is a periodic stack of 200 to 350 atoms or so, and a charge's images are corrected for in a model of layered dielectrics. Each charge has the lowest form that a search found near that site with the charge kept at the defect. Where a level lies outside the stack's gap, one of its charges is only metastable, and may lie several eV over a form that gives its carrier to the bands. A layer's band edges are calculated apart, in the same functional on a k-mesh, and lined up by the potential at its inner atoms. They are the bulk material's, and lack a thin layer's confinement, though a monolayer's are those of the lone sheet. A crystal's have r²SCAN's shift from spin–orbit coupling, which nothing else has, and a glass's lie in the tails of its bands. Against 10 measured levels of dangling bonds at Si and SiC under SiO₂, HSE06 was 0.58 eV off on average (28% of the gap). That failed our check, as it did no better between like cases than predicting no change. On Si its +1/0 levels were on average 0.31 eV too low (28%), and its 0/−1 levels 0.13 eV too high (12%). On SiC those of a C adatom over a second-layer C, which may not be the measured centre, were 2.01 eV too high (62%). On the hollow site, which was tried afterwards, its +1/0 level was 0.43 eV too low (13%), and its 0/−1 level 0.92 eV too high (28%). Against 46 measured levels of main-group defects in bulk crystals, placed in the middle of such stacks' channels, HSE06 gave a value for 43, and was 0.13 eV off on average (7% of the gap). That missed our marks, but beat predicting no change between like cases. Against 24 measured levels of transition metals placed likewise, HSE06 was 0.18 eV off on average (13% of the gap). That passed our check. Against 9 measured levels in insulators, which are less surely assigned, HSE06 gave a value for 7, and was 0.54 eV off on average (8% of the insulator's calculated gap), mostly too low. That missed our marks, but beat predicting no change between like cases. Against 36 measured valence offsets at insulators, HSE06 was 0.73 eV off on average (36% of their size), mostly too low. That missed our marks, but beat predicting no change between like cases. HSE06's isotropic hyperfine couplings were a median of 22% from 9 measured ones. That missed our marks, but beat predicting no change between like cases."], "members": [{"member": "Hf in place of Si, 2.5 Å into the amorphous SiO₂ from interface 2, the C face, (000-1), of 4H-SiC under SiO₂ (at Si206, which was bonded to three O and one C)", "note": "In HSE06 these atoms have left their sites in the clean stack, by up to 1.9 Å: in charge +2, +1, 0, −1 and −2, Si210 and O252. The energies and levels of such a charge include that rearrangement. In HSE06's charge +2, +1, 0, −1 and −2 the defect's rebonding has left C6 short of a bond, about 6 Å away and 1.0 Å into the 4H-SiC from interface 2, the C face, (000-1), of 4H-SiC under SiO₂. In charge +1 an unpaired electron is centred there. A carrier on such an atom counts as staying at the defect, but the place given and the model of the images don't follow it there. ", "HSE06": -1.39, "HISS": -1.91}, {"member": "W in place of Si, 1.3 Å into the amorphous SiO₂ from interface 2, the C face, (000-1), of 4H-SiC under SiO₂ (at Si206, which was bonded to three O and one C)", "note": "In HSE06 these atoms have left their sites in the clean stack, by up to 1.8 Å: in charge −1 and −2, O251. The energies and levels of such a charge include that rearrangement.", "HSE06": 3.48, "HISS": 3.39, "r²SCAN": 4.02}], "agreement": {"margin": 0.05, "all methods": {"on_each_member's_sign": {"agree": 2, "disagree": 0}, "on_each_pair's_order": {"agree": 1, "disagree": 0}}, "HISS against HSE06": {"on_each_member's_sign": {"agree": 2, "disagree": 0}, "on_each_pair's_order": {"agree": 1, "disagree": 0}, "mean_difference": -0.305, "mean_absolute_difference_as_percent_of_the_mean_size": 12.5, "mean_absolute_difference_in_changes_between_members_as_percent_of_their_mean_size": 8.8}}}]}